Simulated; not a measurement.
{"reaction": "Zn(NiPr2)2 → Zn(NHiPr)(NiPr2) + propene", "what": "Loss of an alkene from NiPr2 in bis(diisopropylamido)zinc, in the gas", "ligands": {"NiPr2": "diisopropylamido", "NHiPr": "isopropylamido"}, "about": "Each species is calculated as one uncharged molecule in vacuum, in its lowest form found, whatever its form in a real solid, liquid or vapour. Molecules are chosen to fill series, and some have never been made.", "series": ["Loss of an alkene from NiPr2 in M(NiPr2)2, in the gas", "Loss of an alkene from X in ZnX2, in the gas", "Loss of an alkene from NiPr2 in Zn(NiPr2)Z, in the gas"], "method": {"program": "The DFT code, in Gaussian basis sets, with all electrons and scalar relativity (X2C).", "structures": "Shapes, conformers and spins were searched with the learned potential OrbMol-v2. The lowest few of each spin were then relaxed in PBE0-D3(BJ), which also gave the harmonic vibrations. That used x2c-TZVPPall on C and H, and the energies' basis on other atoms.", "energies": "Single points on those structures, each with a search for lower electronic states, in x2c-TZVPPall (quadruple zeta from K on) with added diffuse functions, and with no counterpoise correction. Open shells are unrestricted, and so is a singlet where that lowers it. Each species has the spin that is lowest in ωB97M-V, which is the main method. ωB97M(2) is a double hybrid.", "CCSD(T)": "On restricted Hartree–Fock orbitals, in x2c-TZVPPall, plus MP2's change on going to x2c-QZVPPall with added diffuse functions. Hf to Hg instead have cc-pwCVTZ-PP and cc-pwCVQZ-PP, with core potentials. The valence is correlated, with any shells just under it, and the rest is frozen. It isn't extrapolated to a complete basis.", "thermal_terms": "An ideal gas at 1 bar, of rigid rotors with PBE0-D3(BJ)'s unscaled harmonic vibrations. The entropy of modes under about 100 cm⁻¹ is damped by Grimme's formula. Only one conformer counts, so entropies and free energies of floppy molecules are rough. All the methods share these terms, and the spin–orbit shift.", "charges_and_bond_orders": "Intrinsic charges and spin populations come from the DFT code's own form of intrinsic atomic orbitals, and bond orders are Wiberg–Mayer indices in similar orbitals.", "spin_orbit_coupling": "Only degenerate radicals' first-order lowering is counted, from their PBE0 orbitals, or for a free atom from the DFT code's built-in PBE atom."}, "check_against_measurements": "This kind of step is unchecked, as the check had no such case. On 16 measured enthalpies of reductive elimination (of H2, CH4, SiH4 or a halogen, mostly from groups 13 and 14), ωB97M-V is off by a mean of 11 kJ/mol (3.7%), and passes the marks that were set beforehand.", "check_of_the_search": "Of 139 random reactions that were searched again, with 2.5 times the effort and other random starts, 0 of 263 species and 2 of 32 saddles came out over 4 kJ/mol lower. The largest fall in a barrier was 41 kJ/mol (13%). The reaction enthalpies moved by a mean of 0.1 kJ/mol (0.04%). That leaves out 1 whose repeat hadn't ended.", "products_less_reactants": {"enthalpy_at_298_K_kJ_per_mol": {"ωB97M-V": 77.0, "PBE0-D3(BJ)": 85.5, "r²SCAN-D4": 78.8, "ωB97M(2)": 80.6, "CCSD(T)": 79.2}, "agreement": "The 5 values agree on its sign. They span 9 kJ/mol, or 11% of ωB97M-V's.", "its_parts_kJ_per_mol": {"ωB97M-V electronic energy": 85.8, "spin–orbit shift": 0.0, "PBE0-D3(BJ) zero-point energy": -10.9, "heating to 298 K": 2.1}, "PBE0-D3(BJ)_entropy_at_298_K_J_per_mol_K": 199, "ωB97M-V_Gibbs_energy_at_1_bar_kJ_per_mol": {"298 K": 18, "500 K": -24, "700 K": -66}, "D3(BJ)_dispersion's_part_of_PBE0's_value_kJ_per_mol": 20.2}, "barrier": {"path": "One step, in the reactant's spin, in which a hydrogen moves from the alkyl group's second carbon to the ligand's donor atom, whose bond to that group breaks. No other mechanism was searched, and one may be faster.", "search": "It's the lowest found in 48 tries with the learned potential OrbMol-v2, refined in PBE0-D3(BJ). Only the potential's own saddle, which lies close by, was followed downhill to both sides.", "check_against_measurements": "This kind of step is unchecked, as the check had no such case. A check on 9 measured activation energies (of β-hydride elimination from alkyls of B, Al and Ga, and of the decay of SiH4, Si2H6 and GeH4) missed its marks, as only 5 gave a saddle in PBE0. With ωB97M-V added for such saddles, 9 of the same cases give one, and ωB97M-V is off by a mean of 10 kJ/mol (6.3%), and most on Si2H6, whose saddle lies under its products. Its changes between like molecules are 83% off, and too few are clear for a verdict.", "from_the_separate_reactants_to_the_saddle_without_tunnelling": {"enthalpy_at_298_K_kJ_per_mol": {"ωB97M-V": 257.6, "PBE0-D3(BJ)": 249.9, "r²SCAN-D4": 246.4, "ωB97M(2)": 259.7, "CCSD(T)": 255.3}, "agreement": "The 5 values agree on its sign. They span 13 kJ/mol, or 5% of ωB97M-V's.", "its_parts_kJ_per_mol": {"ωB97M-V electronic energy": 273.3, "spin–orbit shift": 0.0, "PBE0-D3(BJ) zero-point energy": -15.1, "heating to 298 K": -0.5}, "PBE0-D3(BJ)_entropy_at_298_K_J_per_mol_K": 5, "ωB97M-V_Gibbs_energy_at_1_bar_kJ_per_mol": {"298 K": 256, "500 K": 255, "700 K": 253}, "D3(BJ)_dispersion's_part_of_PBE0's_value_kJ_per_mol": -3.4}, "saddle_in_PBE0-D3(BJ)": {"imaginary_wavenumber_cm⁻¹": 957, "breaking": [{"bond": "C–H", "length_Å": 1.711, "order": 0.3}, {"bond": "N–C", "length_Å": 1.551, "order": 0.86}], "forming": [{"bond": "N–H", "length_Å": 1.144, "order": 0.57}], "moving_hydrogen's_intrinsic_charge_e": 0.27, "centre's_intrinsic_charge_e": 1.31, "atoms_Å": "Zn 0.000 0.000 0.000; C 2.776 1.933 1.566; C 2.671 0.806 0.542; C 2.494 1.379 -0.853; N 1.593 -0.114 0.835; C 1.786 -1.034 1.936; C 0.452 -1.635 2.339; C 2.780 -2.141 1.601; H 2.881 1.542 2.579; H 3.640 2.571 1.365; H 1.875 2.550 1.537; H 3.623 0.257 0.548; H 2.483 0.586 -1.603; H 3.292 2.079 -1.102; H 1.551 1.937 -0.922; H 2.174 -0.487 2.809; H -0.255 -0.861 2.651; H 0.015 -2.194 1.501; H 0.562 -2.341 3.164; H 2.958 -2.785 2.465; H 2.393 -2.755 0.784; H 3.743 -1.735 1.288; C -3.828 0.831 -0.215; C -2.509 1.379 -0.664; C -1.844 2.269 0.364; N -1.699 0.062 -0.781; C -1.828 -0.589 -2.099; C -1.504 -2.064 -1.962; C -0.972 0.075 -3.160; H -4.276 1.376 0.615; H -2.578 -0.337 -0.167; H -4.557 0.704 -1.017; H -2.471 1.859 -1.648; H -2.403 3.200 0.466; H -0.811 2.531 0.106; H -1.850 1.780 1.344; H -2.886 -0.495 -2.374; H -1.647 -2.579 -2.913; H -2.145 -2.534 -1.214; H -0.459 -2.211 -1.664; H 0.093 -0.045 -2.931; H -1.181 1.142 -3.241; H -1.154 -0.380 -4.136"}}, "rates": {"method": "Transition-state theory for this one path, with no tunnelling or recrossing. It's capped where the step or its reverse would outrun the collisions of hard spheres 5 Å across. It's the forward rate alone, in the high-pressure limit, so a small molecule at a reactor's pressure can be far slower, and a surface far faster. The rates aren't checked against measurements, and an error of 10 kJ/mol changes one 8-fold at 300 °C. The methods share their entropies, whose error can be tenfold too, and isn't in the spread.", "200 °C": {"log10_of_the_rate_per_s": {"ωB97M-V": -15.1, "PBE0-D3(BJ)": -14.3, "r²SCAN-D4": -13.9, "ωB97M(2)": -15.4, "CCSD(T)": -14.9}, "spread_across_methods_in_powers_of_ten": 1.5, "in_ωB97M-V": {"set_by": "the saddle", "ΔH_kJ_per_mol": 258, "log10_of_the_prefactor_of_exp(−ΔH/RT)_per_s": 13.3}}, "300 °C": {"log10_of_the_rate_per_s": {"ωB97M-V": -10.1, "PBE0-D3(BJ)": -9.4, "r²SCAN-D4": -9.1, "ωB97M(2)": -10.3, "CCSD(T)": -9.9}, "spread_across_methods_in_powers_of_ten": 1.2, "in_ωB97M-V": {"set_by": "the saddle", "ΔH_kJ_per_mol": 258, "log10_of_the_prefactor_of_exp(−ΔH/RT)_per_s": 13.4}}, "400 °C": {"log10_of_the_rate_per_s": {"ωB97M-V": -6.5, "PBE0-D3(BJ)": -5.9, "r²SCAN-D4": -5.6, "ωB97M(2)": -6.7, "CCSD(T)": -6.3}, "spread_across_methods_in_powers_of_ten": 1.0, "in_ωB97M-V": {"set_by": "the saddle", "ΔH_kJ_per_mol": 258, "log10_of_the_prefactor_of_exp(−ΔH/RT)_per_s": 13.5}}}, "species": [{"species": "Zn(NiPr2)2", "name": "bis(diisopropylamido)zinc", "formula": "C12H28N2Zn", "spin": "singlet", "starts_relaxed": {"by the learned potential": 48, "by DFT, until clearly higher": 2}, "in_PBE0-D3(BJ)": {"bonds_to_the_centre": [{"ligand": "NiPr2", "count": 2, "distances_Å": {"Zn–N": 1.804}, "bond_order": 0.53, "relaxed_force_constant_N_per_m": 340, "ligand's_intrinsic_charge_e": -0.66}], "angles_degrees": {"N–Zn–N": [180]}, "centre's_charge_e": {"intrinsic": 1.33, "Bader": 1.06}, "dipole_moment_D": 0.0, "highest_filled_level_eV": -5.57, "orbital_gap_eV": 5.34, "zero_point_energy_kJ_per_mol": 1017.9, "entropy_at_298_K_J_per_mol_K": 616, "strongest_harmonic_infrared_bands_[cm⁻¹,km/mol]": [[1220, 176], [1246, 126], [3017, 119], [3109, 167], [3124, 270]], "atoms_Å": "Zn 0.000 0.000 0.000; C 2.849 1.762 1.703; C 2.691 0.620 0.702; C 2.657 1.166 -0.714; N 1.513 -0.180 0.965; C 1.624 -1.131 2.049; C 0.248 -1.511 2.566; C 2.398 -2.383 1.644; H 2.840 1.393 2.730; H 3.788 2.300 1.550; H 2.023 2.469 1.593; H 3.583 -0.020 0.781; H 2.611 0.356 -1.445; H 3.537 1.775 -0.927; H 1.779 1.809 -0.857; H 2.165 -0.660 2.884; H -0.293 -0.631 2.923; H -0.345 -1.980 1.771; H 0.314 -2.231 3.383; H 2.554 -3.050 2.495; H 1.845 -2.927 0.874; H 3.377 -2.129 1.236; C -3.723 0.498 0.090; C -2.535 1.144 -0.620; C -1.952 2.252 0.238; N -1.513 0.180 -0.966; C -1.778 -0.633 -2.133; C -0.955 -1.907 -2.093; C -1.518 0.122 -3.435; H -4.526 1.219 0.263; H -3.404 0.096 1.055; H -4.134 -0.326 -0.496; H -2.912 1.612 -1.542; H -2.712 2.985 0.512; H -1.145 2.769 -0.286; H -1.550 1.842 1.173; H -2.838 -0.932 -2.127; H -1.140 -2.530 -2.970; H -1.182 -2.492 -1.199; H 0.117 -1.672 -2.087; H -0.454 0.360 -3.519; H -2.074 1.060 -3.467; H -1.811 -0.470 -4.306"}}, {"species": "Zn(NHiPr)(NiPr2)", "name": "(diisopropylamido)(isopropylamido)zinc", "formula": "C9H22N2Zn", "spin": "singlet", "starts_relaxed": {"by the learned potential": 52, "by DFT, until clearly higher": 2}, "in_PBE0-D3(BJ)": {"bonds_to_the_centre": [{"ligand": "NHiPr", "count": 1, "distances_Å": {"Zn–N": 1.801}, "bond_order": 0.56, "relaxed_force_constant_N_per_m": 312, "ligand's_intrinsic_charge_e": -0.66}, {"ligand": "NiPr2", "count": 1, "distances_Å": {"Zn–N": 1.803}, "bond_order": 0.53, "relaxed_force_constant_N_per_m": 341, "ligand's_intrinsic_charge_e": -0.67}], "angles_degrees": {"N–Zn–N": [176]}, "centre's_charge_e": {"intrinsic": 1.33, "Bader": 1.05}, "dipole_moment_D": 0.36, "highest_filled_level_eV": -5.63, "orbital_gap_eV": 5.35, "zero_point_energy_kJ_per_mol": 797.7, "entropy_at_298_K_J_per_mol_K": 550, "strongest_harmonic_infrared_bands_[cm⁻¹,km/mol]": [[1220, 93], [2970, 70], [3017, 88], [3108, 175], [3125, 136]], "atoms_Å": "Zn 0.000 0.000 0.000; C -0.361 2.911 -0.942; C -1.129 1.928 -1.806; C -2.629 2.056 -1.564; N -0.632 0.586 -1.581; H -0.533 2.701 0.121; H -0.681 3.938 -1.126; H 0.712 2.843 -1.136; H -0.939 2.198 -2.856; H -2.858 1.847 -0.514; H -3.183 1.341 -2.175; H -2.992 3.059 -1.804; H -1.083 -0.085 -2.184; C -1.483 -1.297 2.255; C -0.067 -0.958 2.684; C -0.089 0.131 3.754; N 0.735 -0.587 1.538; C 2.169 -0.690 1.707; C 2.886 0.179 0.691; C 2.662 -2.132 1.611; H -2.101 -1.579 3.109; H -1.488 -2.120 1.537; H -1.960 -0.427 1.786; H 0.359 -1.865 3.140; H -0.620 -0.200 4.650; H 0.922 0.416 4.052; H -0.588 1.023 3.366; H 2.439 -0.312 2.705; H 3.970 0.111 0.803; H 2.594 1.227 0.796; H 2.649 -0.145 -0.330; H 2.132 -2.781 2.310; H 2.492 -2.516 0.602; H 3.730 -2.203 1.833"}}, {"species": "propene", "name": "propene", "formula": "C3H6", "smiles": "C=CC", "spin": "singlet"}], "run_times": ["search over shapes, conformers and spins, with the learned potential OrbMol-v2, 3 runs (9 to 43 atoms): 18 to 587 s each on 4 vCPUs (AMD EPYC).", "PBE0-D3(BJ) relaxations and vibrations, in the DFT code, 2 runs (34 to 43 atoms): 413 to 1,058 s each on 16 vCPUs (AMD EPYC).", "single points in four functionals, with PBE0's charges and bond orders, in the DFT code, 3 runs (34 to 43 atoms): 190 to 381 s each on 16 vCPUs (AMD EPYC).", "PBE0-D3(BJ) relaxations and vibrations, in the DFT code (9 atoms): 12 s on 4 vCPUs (AMD EPYC).", "single points in four functionals, with PBE0's charges and bond orders, in the DFT code (9 atoms): 27 s on 4 vCPUs (AMD EPYC).", "CCSD(T) in a triple-zeta basis, and MP2 in a quadruple-zeta one, in the DFT code, 3 runs (34 to 43 atoms): 64 to 207 s each on one H200.", "CCSD(T) in a triple-zeta basis, and MP2 in a quadruple-zeta one, in the DFT code (9 atoms): 7 s on 8 vCPUs (AMD EPYC).", "search for the saddle point, with the learned potential OrbMol-v2 (43 atoms): 2,480 s on 4 vCPUs (AMD EPYC).", "PBE0-D3(BJ) saddle search and vibrations, in the DFT code (43 atoms): 354 s on 16 vCPUs (AMD EPYC)."]}